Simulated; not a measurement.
{"formula": "CuAlCl4", "space_group": "P-42c", "property": "point defect", "of": {"defect": "Si on Al's site"}, "method": {"name": "HSE06 supercell at one k-point, with the atoms held where r²SCAN left them after a search in PBEsol, and corrected for its size", "program": "VASP 6.6.1, with our DFT code for the band gap and the permittivities, and pydefect 0.10.1 for the correction"}, "notes": ["Charges from +1 to −1 were calculated, in a supercell of 48 atoms whose images lie 10.9 Å apart. There, at one mean-value k-point, away from Γ, VASP relaxed eleven defect structures with PBEsol, and then, with r²SCAN, the best at each charge that the defect held. A relaxation stops, often at its first step in the second functional, once it is predicted to gain under 4 meV more in the first or 8 meV in the second, and that gain is counted. One that runs out of steps may have up to 50 meV left. The size correction (after Kumagai and Oba) uses a static permittivity of 4.1 to 5.4 by axis.", "Only the nearest neighbours are listed, so longer bonds may be left out.", "The remaining notes are on the crystal's structure and ground state.", "r²SCAN puts Cu's and Ag's filled d levels too high, so such a compound's gap is typically 1 to 2 eV too narrow, and can close."], "caution": "Some of these results are doubtful; see the notes after them.", "values": {"host_band_gap_eV": 4.49, "stable_charges": [1, -1], "transition_levels": [{"charges": "+1/-1", "above_valence_band_eV": 2.27, "below_conduction_band_eV": 2.22}]}, "structure": {"cell": {"a": 5.432, "c": 10.016}, "sites": [["Cu", "2e", 0, 0, 0], ["Al", "2b", 0.5, 0, 0.25], ["Cl", "8n", 0.2329, 0.2711, 0.6278]], "relaxed_in": "r²SCAN", "starting_structure": "a calculated one from the Materials Project"}, "ground_state": {"method": "r²SCAN", "program": "our DFT code", "energy_above_hull_meV_per_atom": 0, "magnetic_order": "none"}, "notes_on_the_results": {"notes": ["VASP then ran HSE06 on four of the defect's structures and on the perfect cell, with the atoms held. Those are the states that were stable in r²SCAN or might become so, and the hybrid hasn't tested any other charge. The valence-band top is the perfect cell's highest level, moved by r²SCAN's step from its k-point to the true top, and the gap of 4.5 eV is HSE06's by our DFT code.", "As the Fermi level rises through the gap, the defect's charge goes from +1 to −1. (+1/−1) lies 2.27 eV above the valence-band top and 2.22 eV below the conduction-band bottom. It takes more than one electron at once (negative U), and there the charge 0 lies 1.05 eV higher.", "Counting from the valence-band top, the study from r²SCAN's energies, in the same gap, has (+1/−1) at 2.15 eV.", "At a charge of +1, it has 4 Cl at 2.02 Å, where Al had 4 Cl at 2.16 Å. At a charge of −1, it has 3 Cl at 2.05 to 2.20 Å and 1 Cu at 2.18 Å, where Al had 4 Cl at 2.16 Å (of which 1 Cl is now 4.56 Å away), and lies 1.3 Å off the site, and 2 Cl atoms have moved 1.3 to 1.4 Å off their sites.", "HSE06 often makes so wide a gap too narrow, by a few tenths of an eV or, in the widest, by over 2 eV, so levels may lie further from one edge or both than is given, and one just inside the true gap may be missed."], "on_the_method": {"known_error": "Twenty donors' levels were 0.13 eV from measured ones on average, but the eight deeper than 0.1 eV were 0.3 off and the worst 1.2."}}, "run_times": {"this_property": ["Our DFT code, r²SCAN single point (12 atoms, 36 k-points): 6 s on 4 vCPUs (Intel Xeon 6975P-C).", "Our DFT code, HSE06 single point with band energies (12 atoms, 18 k-points, bands at 1 k-point): 29 s on 16 vCPUs (AMD EPYC).", "Our DFT code, r²SCAN single point with band energies (12 atoms, 64 k-points, bands at 4 k-points): 13 s on 4 vCPUs (AMD EPYC).", "Our DFT code, r²SCAN DFPT Γ-point phonons, permittivity and Born charges with their ground state (12 atoms, 36 k-points, further k-points of its own for the field's response): 62 s on 4 vCPUs (Intel Xeon 6975P-C).", "pydefect, finite-size charge corrections, 20 runs: 2 to 5 s each on 4 vCPUs, summing to 61 s.", "Its runs, timed or not, include those on the perfect crystal, and the semilocal search for the defect's structures."]}}